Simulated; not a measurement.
{"title": "On ScF₃(100) at its sixfold site, one Sc atom takes 2 OCH₃ in exchange for the surface's halide", "sort": "ligand exchange", "process": "A model of a step in thermal atomic layer etching. Materials and reagents are varied systematically, so this pair needn't be a known or workable etch.", "surface": "ScF₃(100) at its sixfold site. The reacting atom is one of the top Sc atoms, chosen for its bonds to F. It starts with 6 F as neighbours, of which 1 F is terminal.", "notation": "Each energy is that of its equation's right side less the left, so it's negative where energy is released. What isn't in square brackets is a gas.", "series": [{"series": "On fluorides and fluorinated surfaces, a metal atom takes 2 OCH₃ in exchange for the surface's halide", "what_changes": "the surface", "here": "ScF₃(100) at its sixfold site"}, {"series": "On ScF₃(100) at its sixfold site, one Sc atom takes 2 of an anionic ligand in exchange for the surface's halide", "what_changes": "the ligand", "here": "OCH₃"}, {"series": "On ScF₃(100) at its sixfold site, one Sc atom takes one OCH₃ after another", "what_changes": "their number", "here": 2}], "method": {"slab": "The slab was cut from the crystal, at r²SCAN+rVV10's lattice, as a stoichiometric and nonpolar one whose ending the learned potential PET-MAD chose. Both its sides were relaxed in r²SCAN+rVV10 before its lowest atoms were held. For this record DFT relaxed all but the 35 held atoms of the slab's 120 (Sc₃₀F₉₀), in a periodic cell of 12.72 by 12.72 Å at 90° (1.62 nm²) that is 32.5 Å high.", "dft": "Plane-wave PAW DFT in our DFT code, with a cutoff of 570 eV (around which the plane waves fade out), the Γ point alone, Gaussian smearing of 0.02 eV and a dipole correction. Each gas is one molecule in a box, at the same cutoff. Structures were converged on r²SCAN+rVV10's own forces, to 0.03 eV/Å unless a doubt says otherwise, by our optimiser, in which a learned potential only chooses the next point. Each energy is then a single point with a search for lower electronic states, magnetic ones included. The values in HSE06-D3(BJ), rev-vdW-DF2, RPBE and ωB97M-V are such single points on r²SCAN+rVV10's structures, and not those methods' own minima or saddles. RPBE has no dispersion term, so can put a state that dispersion binds, as it does a large adsorbed molecule, far too high.", "search": "Each changed surface was searched with the potential PET-MAD-S 1.6, learned from r²SCAN without spin, with D3(BJ) added, in 144 to 672 relaxations from random starts, short hot dynamics, ligands placed anew and hops of anions. Only forms in which every ligand is whole and bonded to the reacting atom, and no other metal atom has moved by over 1.6 Å, were counted. Those counts include a deeper search, from new starts and with more moves of anions, for the surface with 2 OCH₃ on its Sc atom and 2 F fewer and the surface without its Sc atom and 3 F. The vacancy was also searched without the limit on moves, which gained 0.1 eV at most. Molecules' shapes and spins were searched with the learned potential OrbMol-v2. DFT relaxed the lowest one or few of each, and its own lowest is given. A lower form may exist.", "crystal": "The bulk crystal is ScF₃ in the space group Pm-3m, relaxed in r²SCAN+rVV10, with a 5×5×5 mesh of k-points."}, "known_errors": ["This sort missed our check against the temperatures at which chlorosilanes and TiCl₄ begin to etch fluoride powders, which tests only an order. Over 17 cases, the energy of an atom's whole removal from one flat face in r²SCAN+rVV10 put 28 of 38 like pairs (74%) in the measured order, where the mark was 75% and chance gives 50%. Those cases rest on seven slabs, and no other ligand or sort of surface was tested.", "A search with twice the effort and another seed led DFT to a form of one of the changed surfaces over 0.1 eV lower in 11 of 46 repeated cases (by up to 1.33 eV). Those repeats were made without any deeper search. On halides, slabs with 1.5 to 2.1 times the atoms changed 12 cases' energies by 0.076 eV on average (2.1% of their mean size), and by at most 0.22. VASP, on the same structures and where it found the same total moments, changed 26 cases' energies by 0.035 eV on average (1.3% of their mean size), and by at most 0.18. A finer k-mesh changed 24 cases' energies by 0.007 eV on average (0.2% of their mean size), and by at most 0.08.", "With two or more ligands on the atom, one search alone can miss a far lower form. ", "Molecules and crystals passed our check of the changes between like cases, against measured or tabulated enthalpies, which include the vibrations that these energies lack. r²SCAN+rVV10's mean errors, with their shares of the enthalpies' mean size, were 0.17 eV (5%) for 19 sublimations of halides, 0.10 eV (9%) for 13 gaseous dimers and adducts, 0.31 eV (33%) for 9 gas reactions that each exchange two to four F for Cl (half of it from InF₃ alone) and 0.33 eV (35%) for 4 reactions that form gaseous acetylacetonates. In the first two groups its values mostly lie above the enthalpies. On r²SCAN+rVV10's structures the four shares were 4, 8, 50 and 52% in HSE06-D3(BJ); 11, 10, 39 and 46% in rev-vdW-DF2; 43, 42, 41 and 53% in RPBE; 4, 5, 35 and 24% in ωB97M-V.", "Energies are electronic ones, extrapolated to no smearing, with no zero-point, thermal or entropy terms and no spin–orbit coupling. They hold for this slab and coverage, and the slab's size wasn't varied for this case.", "These are differences between minima. No barrier was calculated, nor any decomposition of the ligands, and each gas is the one written molecule, though some would condense or form larger ones."], "doubts": ["Some of these results are doubtful; see the notes after them."], "values": [{"quantity": "energy to take up the last ligand from its acid", "definition": "[the surface with 1 OCH₃ on its Sc atom and 1 F fewer] + CH₃OH → [the surface with 2 OCH₃ on its Sc atom and 2 F fewer] + HF", "eV": {"r²SCAN+rVV10": 0.5, "HSE06-D3(BJ)": 0.47, "rev-vdW-DF2": 0.47, "RPBE": 0.76, "ωB97M-V": 0.51}, "agreement": "The 4 methods with dispersion agree on the sign, and span 0.04 eV, or 8% of r²SCAN+rVV10's value. RPBE, without dispersion, has the same sign as r²SCAN+rVV10."}, {"quantity": "energy for the atom to leave with its ligands", "definition": "[the surface with 2 OCH₃ on its Sc atom and 2 F fewer] → [the surface without its Sc atom and 3 F] + ScF(OCH₃)₂", "eV": {"r²SCAN+rVV10": 4.79, "HSE06-D3(BJ)": 5.16, "rev-vdW-DF2": 4.51, "RPBE": 3.87, "ωB97M-V": 4.83}, "agreement": "The 4 methods with dispersion agree on the sign, and span 0.65 eV, or 14% of r²SCAN+rVV10's value. RPBE, without dispersion, has the same sign as r²SCAN+rVV10."}, {"quantity": "energy for the atom to leave as its plain halide", "definition": "[the starting surface] → [the surface without its Sc atom and 3 F] + ScF₃", "eV": {"r²SCAN+rVV10": 4.58, "HSE06-D3(BJ)": 5.08, "rev-vdW-DF2": 4.35, "RPBE": 4.2, "ωB97M-V": 4.59}, "agreement": "The 4 methods with dispersion agree on the sign, and span 0.73 eV, or 16% of r²SCAN+rVV10's value. RPBE, without dispersion, has the same sign as r²SCAN+rVV10."}, {"quantity": "energy of the whole removal from this site", "definition": "[the starting surface] + 2 CH₃OH → [the surface without its Sc atom and 3 F] + ScF(OCH₃)₂ + 2 HF", "eV": {"r²SCAN+rVV10": 5.61, "HSE06-D3(BJ)": 6.04, "rev-vdW-DF2": 5.32, "RPBE": 5.29, "ωB97M-V": 5.61}, "agreement": "The 4 methods with dispersion agree on the sign, and span 0.72 eV, or 13% of r²SCAN+rVV10's value. RPBE, without dispersion, has the same sign as r²SCAN+rVV10."}, {"quantity": "energy of the whole removal from the bulk crystal", "definition": "[one Sc atom's share of the bulk crystal] + 2 CH₃OH → ScF(OCH₃)₂ + 2 HF", "eV": {"r²SCAN+rVV10": 4.8, "HSE06-D3(BJ)": 4.66, "rev-vdW-DF2": 4.25, "RPBE": 3.58, "ωB97M-V": 4.8}, "agreement": "The 4 methods with dispersion agree on the sign, and span 0.55 eV, or 11% of r²SCAN+rVV10's value. RPBE, without dispersion, has the same sign as r²SCAN+rVV10."}, {"quantity": "energy to take up the last ligand from another reagent", "definition": "[the surface with 1 OCH₃ on its Sc atom and 1 F fewer] + Si(CH₃)₃(OCH₃) → [the surface with 2 OCH₃ on its Sc atom and 2 F fewer] + SiF(CH₃)₃", "eV": {"r²SCAN+rVV10": -0.05, "HSE06-D3(BJ)": -0.04, "rev-vdW-DF2": -0.03, "RPBE": 0.14, "ωB97M-V": 0.0}, "agreement": "The 4 methods with dispersion span 0.05 eV. RPBE, without dispersion, has the opposite sign to r²SCAN+rVV10."}, {"quantity": "energy of the whole removal from this site by that reagent", "definition": "[the starting surface] + 2 Si(CH₃)₃(OCH₃) → [the surface without its Sc atom and 3 F] + ScF(OCH₃)₂ + 2 SiF(CH₃)₃", "eV": {"r²SCAN+rVV10": 4.52, "HSE06-D3(BJ)": 5.02, "rev-vdW-DF2": 4.32, "RPBE": 4.06, "ωB97M-V": 4.57}, "agreement": "The 4 methods with dispersion agree on the sign, and span 0.70 eV, or 15% of r²SCAN+rVV10's value. RPBE, without dispersion, has the same sign as r²SCAN+rVV10."}], "states": {"about": "All of these are r²SCAN+rVV10's, unless a key names another method. An atom's number is its place in the cell, and a bonded neighbour is any atom within about 1.3 times the sum of the covalent radii. A slab's gap and edges are those of the whole thin slab at its k-points, surface states and underside included, so they aren't the material's own. Where a molecule has no bound empty level, its LUMO is a state of its box. The dipole is the whole cell's, and is positive where its positive end is on top. Numbers differ from state to state. Positions are those of the reacting atom, its ligands and their bonded neighbours, or of the atoms around a vacancy, with the vacuum along +z.", "each": [{"state": "the starting surface", "formula": "Sc₃₀F₉₀", "bonded_neighbours_Å": {"Sc30": "F115 1.83, F93 2.07, F106 2.07, F110 2.07, F92 2.07, F90 2.15"}, "bonds_that_tie_it_to_the_surface_Å": {"Sc30": [2.07, 2.07, 2.07, 2.07, 2.15]}, "bader_charges_e": {"Sc30": 2.25}, "gap_eV": {"r²SCAN+rVV10": 5.96, "HSE06-D3(BJ)": 7.66}, "band_edges_from_the_vacuum_eV": {"r²SCAN+rVV10": {"highest_filled": -10.08, "lowest_empty": -4.12}, "HSE06-D3(BJ)": {"highest_filled": -11.18, "lowest_empty": -3.52}}, "dipole_e_Å": 0.01, "positions_Å": "Sc30 0.02 -0.01 16.37; F90 0.09 -0.13 14.22; F92 -1.93 0.63 16.08; F93 -0.62 -1.97 16.28; F106 1.97 -0.67 16.30; F110 0.68 1.93 16.11; F115 -0.08 0.12 18.19"}, {"state": "the surface with 1 OCH₃ on its Sc atom and 1 F fewer", "formula": "Sc₃₀CH₃OF₈₉", "other_starts_relaxed_by_dft_lie_higher_by_eV": [0.05, 0.15, 0.15], "bonded_neighbours_Å": {"Sc30": "F110 2.02, F90 2.04, F92 2.05, F106 2.06, F93 2.19, O120 2.06"}, "bonds_that_tie_it_to_the_surface_Å": {"Sc30": [2.02, 2.04, 2.05, 2.06, 2.19]}, "ligands'_bonds_to_metal_atoms_Å": ["OCH₃: O120–Sc29 2.15, O120–Sc30 2.06"], "rise_from_its_starting_place_Å": -0.34, "bader_charges_e": {"Sc30": 2.25, "O120": -1.23, "sum over the ligands": -0.65}, "gap_eV": {"r²SCAN+rVV10": 4.56, "HSE06-D3(BJ)": 6.05}, "dipole_e_Å": 0.57}, {"state": "the surface with 2 OCH₃ on its Sc atom and 2 F fewer", "formula": "Sc₃₀C₂H₆O₂F₈₈", "other_starts_relaxed_by_dft_lie_higher_by_eV": [0.05, 0.12, 0.17], "bonded_neighbours_Å": {"Sc30": "F109 2.02, F90 2.04, F92 2.09, F93 2.24, O119 2.08, O124 2.09"}, "bonds_that_tie_it_to_the_surface_Å": {"Sc30": [2.02, 2.04, 2.09, 2.24]}, "ligands'_bonds_to_metal_atoms_Å": ["OCH₃: O119–Sc27 2.07, O119–Sc30 2.08", "OCH₃: O124–Sc29 2.14, O124–Sc30 2.09"], "rise_from_its_starting_place_Å": -0.32, "bader_charges_e": {"Sc30": 2.22, "O119": -1.22, "O124": -1.24, "sum over the ligands": -1.31}, "gap_eV": {"r²SCAN+rVV10": 4.51, "HSE06-D3(BJ)": 5.99}, "band_edges_from_the_vacuum_eV": {"r²SCAN+rVV10": {"highest_filled": -7.84, "lowest_empty": -3.33}, "HSE06-D3(BJ)": {"highest_filled": -8.69, "lowest_empty": -2.7}}, "dipole_e_Å": 0.71, "positions_Å": "Sc27 3.81 -1.35 15.90; Sc29 1.26 3.51 15.89; Sc30 0.24 0.25 16.05; F90 -0.04 -0.45 14.16; F92 -1.80 0.70 16.19; F93 -0.56 -1.80 16.43; F109 1.13 1.65 14.91; O119 1.99 -0.68 16.66; C120 1.87 -0.97 18.06; H121 0.85 -0.78 18.41; H122 2.08 -2.03 18.26; H123 2.55 -0.33 18.63; O124 0.52 1.98 17.19; C125 -0.14 2.24 18.43; H126 -0.87 1.45 18.66; H127 0.60 2.27 19.24; H128 -0.68 3.19 18.40"}, {"state": "CH₃OH", "formula": "CH₄O", "bonded_neighbours_Å": {"H1": "O2 0.96"}, "bader_charges_e": {"H1": 0.56, "O2": -1.11}}, {"state": "HF", "formula": "HF", "bonded_neighbours_Å": {"H1": "F2 0.92"}, "bader_charges_e": {"H1": 0.72, "F2": -0.72}}, {"state": "the surface without its Sc atom and 3 F", "formula": "Sc₂₉F₈₇", "other_starts_relaxed_by_dft_lie_higher_by_eV": [0.13, 0.51, 0.78], "bonded_neighbours_Å": {"F88": "Sc20 1.85", "F90": "Sc23 2.02, Sc24 2.17", "F111": "Sc27 1.95, Sc17 2.05", "Sc27": "F111 1.95, F102 2.03, F103 2.04, F97 2.08, F108 2.09, F96 2.12", "Sc21": "F63 1.96, F104 2.03, F92 2.07, F105 2.10, F107 2.10, F91 2.10", "Sc28": "F110 1.83, F106 2.11, F83 2.11, F103 2.11, F99 2.13, F104 2.16", "Sc24": "F72 1.96, F108 2.04, F98 2.06, F91 2.09, F97 2.09, F90 2.17", "Sc17": "F51 1.96, F81 2.00, F82 2.02, F80 2.03, F73 2.05, F111 2.05"}, "gap_eV": {"r²SCAN+rVV10": 5.52, "HSE06-D3(BJ)": 7.12}, "dipole_e_Å": 1.14, "positions_Å": "Sc17 3.83 -1.26 11.92; Sc21 11.31 -4.97 15.66; Sc24 7.96 -2.74 15.91; Sc27 4.99 -1.30 15.62; Sc28 2.59 -4.58 16.35; F88 0.06 -0.02 14.17; F90 8.70 -0.74 16.27; F111 3.99 -1.08 13.96"}, {"state": "ScF(OCH₃)₂", "formula": "ScC₂H₆O₂F", "bonded_neighbours_Å": {"Sc1": "F2 1.87, O3 1.87, O8 1.87"}, "bader_charges_e": {"Sc1": 2.09, "F2": -0.75, "O3": -1.27, "O8": -1.27}, "homo_lumo_gap_eV": {"r²SCAN+rVV10": 4.34, "HSE06-D3(BJ)": 5.33}, "positions_Å": "Sc1 9.70 9.23 8.35; F2 11.52 8.89 8.13; O3 8.46 7.94 7.82; C4 7.48 7.03 7.44; H5 7.56 6.10 8.02; H6 6.47 7.44 7.59; H7 7.58 6.77 6.38; O8 9.16 10.85 9.09; C9 8.68 12.05 9.64; H10 9.12 12.23 10.62; H11 7.59 12.02 9.75; H12 8.93 12.89 8.99"}, {"state": "ScF₃", "formula": "ScF₃", "bonded_neighbours_Å": {"Sc1": "F3 1.84, F4 1.84, F2 1.84"}, "bader_charges_e": {"Sc1": 2.16, "F4": -0.72}}, {"state": "Si(CH₃)₃(OCH₃)", "formula": "SiC₄H₁₂O", "bonded_neighbours_Å": {"Si1": "O14 1.65, C6 1.86, C10 1.87, C2 1.87"}, "bader_charges_e": {"Si1": 3.05, "C10": -0.73, "O14": -1.42}}, {"state": "SiF(CH₃)₃", "formula": "SiC₃H₉F", "bonded_neighbours_Å": {"Si1": "F2 1.61, C11 1.86, C3 1.86, C7 1.86"}, "bader_charges_e": {"Si1": 3.06, "F2": -0.88, "C11": -0.75}}]}, "notes_on_the_results": {"doubts": ["In the surface without its Sc atom and 3 F, 3 atoms that lay over 6 Å from the site have moved by over 0.9 Å, so its energy includes a wider rearrangement, and may depend on the cell.", "Against the bulk crystal the vacancy costs 0.81 eV in r²SCAN+rVV10 but 1.38 in HSE06-D3(BJ), so its form may be peculiar to the former."]}, "run_times": ["r²SCAN+rVV10 relaxation in our DFT code, with the learned potential PET-MAD choosing the steps, 19 runs (116 to 128 atoms): 50 to 241 s each on 16 vCPUs (AMD EPYC, AMD EPYC 9755, Intel Xeon).", "r²SCAN+rVV10 single point in our DFT code, with a search for lower electronic states, 19 runs (116 to 128 atoms): 88 to 298 s each on 16 vCPUs (AMD EPYC, AMD EPYC 9755, Intel Xeon, Intel Xeon 6975P-C).", "search for low forms with the learned potential PET-MAD and D3(BJ), 7 runs (116 to 128 atoms): 1,573 to 8,216 s each on 16 vCPUs (AMD EPYC, Intel Xeon).", "search for low forms with the learned potential PET-MAD and D3(BJ) (120 atoms): 2,358 s on 32 vCPUs (AMD EPYC).", "rev-vdW-DF2 single point in our DFT code, with a search for lower electronic states, 5 runs (116 to 128 atoms): 53 to 123 s each on 16 vCPUs (AMD EPYC, Intel Xeon 6975P-C).", "RPBE single point in our DFT code, with a search for lower electronic states, 5 runs (116 to 128 atoms): 38 to 118 s each on 16 vCPUs (AMD EPYC, Intel Xeon, Intel Xeon 6975P-C).", "HSE06-D3(BJ) single point in our DFT code, with a search for lower electronic states, 3 runs (120 to 128 atoms): 24 to 28 s each on one H100.", "ωB97M-V single point in our DFT code, with a search for lower electronic states, 2 runs (116 to 120 atoms): 48 to 54 s each on one H200.", "ωB97M-V single point in our DFT code, with a search for lower electronic states, 2 runs (124 to 128 atoms): 72 to 73 s each on one H100.", "search for a molecule's low forms with the learned potential OrbMol-v2, 6 runs (2 to 18 atoms): 9 to 34 s each on 8 vCPUs (AMD EPYC, Intel Xeon).", "r²SCAN+rVV10 relaxation of a molecule in our DFT code, with the learned potential OrbMol-v2 choosing the steps, 6 runs (2 to 18 atoms): 12 to 38 s each on 16 vCPUs (AMD EPYC).", "r²SCAN+rVV10 single point of a molecule in our DFT code, with a search for lower electronic states, 5 runs (2 to 18 atoms): 32 to 57 s each on 8 vCPUs (AMD EPYC).", "rev-vdW-DF2 single point of a molecule in our DFT code, with a search for lower electronic states, 6 runs (2 to 18 atoms): 18 to 57 s each on 8 vCPUs (AMD EPYC).", "RPBE single point of a molecule in our DFT code, with a search for lower electronic states, 6 runs (2 to 18 atoms): 9 to 37 s each on 8 vCPUs (AMD EPYC).", "HSE06-D3(BJ) single point of a molecule in our DFT code, with a search for lower electronic states, 4 runs (2 to 14 atoms): 19 to 38 s each on 8 vCPUs (AMD EPYC).", "ωB97M-V single point of a molecule in our DFT code, with a search for lower electronic states, 3 runs (2 to 6 atoms): 60 to 80 s each on 8 vCPUs (AMD EPYC).", "HSE06-D3(BJ) single point in our DFT code, with a search for lower electronic states (116 atoms): 19 s on one H200.", "a run of our DFT code that needed more memory, 2 runs (12 to 14 atoms): 55 to 114 s each on 8 vCPUs (AMD EPYC).", "r²SCAN+rVV10 single point of a molecule in our DFT code, with a search for lower electronic states (12 atoms): 67 s on 16 vCPUs (Intel Xeon).", "HSE06-D3(BJ) single point of a molecule in our DFT code, with a search for lower electronic states (12 atoms): 76 s on 16 vCPUs (Intel Xeon).", "ωB97M-V single point of a molecule in our DFT code, with a search for lower electronic states (12 atoms): 197 s on 16 vCPUs (Intel Xeon).", "HSE06-D3(BJ) single point in our DFT code, with a search for lower electronic states (116 atoms): 559 s on 16 vCPUs (Intel Xeon).", "ωB97M-V single point in our DFT code, with a search for lower electronic states (116 atoms): 2,511 s on 16 vCPUs (Intel Xeon).", "HSE06-D3(BJ) single point of a molecule in our DFT code, with a search for lower electronic states (18 atoms): 10 s on one H200.", "ωB97M-V single point of a molecule in our DFT code, with a search for lower electronic states, 2 runs (14 to 18 atoms): 18 to 20 s each on one H200.", "r²SCAN+rVV10 single point of the bulk crystal in our DFT code, with a search for lower electronic states (4 atoms): 5 s on 16 vCPUs (AMD EPYC).", "rev-vdW-DF2 single point of the bulk crystal in our DFT code, with a search for lower electronic states (4 atoms): 4 s on 16 vCPUs (AMD EPYC).", "RPBE single point of the bulk crystal in our DFT code, with a search for lower electronic states (4 atoms): 5 s on 16 vCPUs (AMD EPYC).", "HSE06-D3(BJ) single point of the bulk crystal in our DFT code, with a search for lower electronic states (4 atoms): 13 s on one H200.", "ωB97M-V single point of the bulk crystal in our DFT code, with a search for lower electronic states (4 atoms): 16 s on one H200."]}